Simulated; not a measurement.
{"formula": "Zr4Co3Al16", "space_group": "P4/mmm", "property": "orbital make-up of the electronic states", "method": {"name": "r²SCAN, with Löwdin's projections of the states", "program": "our DFT code", "known_error": "In our tests on 61 crystals, our DFT code and VASP agreed within 0.05 eV on a centre and 1 point on a share nine times in ten, but another choice of orbitals often changes a share by 10 to 60% of itself, and typically moves a centre by 0.1 eV, or by 0.3 for an early metal's d and 0.7 for a metal's p."}, "notes": ["Our DFT code projects the states on free atoms' orbitals, made orthogonal by Löwdin's method, and our own script averages over energy, so counts and shares are approximate.", "A shell's centre is the mean energy of the middle 80% of its filled states, over all its element's atoms, and its marks are the means around their 10% and 90% points. Its count includes its share of the bonds, so a formally empty shell has one too.", "Energies are from the Fermi level, and states are counted down to −12 eV, or −17 for Zr 4d and Al 3p. A shell may have gaps between its marks, so its centre is a mean and needn't be a level. Weight in a distant band can pull a mark far out, and the centre too.", "Densities of states are of both spins, and are converged to about 5%, except beside narrow peaks and in dips. Those at the Fermi level are averaged over about 0.1 eV, so beside a steep edge they take in its tail.", "The rest of the states lies in shells that aren't named, such as most elements' outer s, or in no orbital, as between the atoms. Most metals' empty p shells aren't projected on, so their neighbours' counts and shares take in part of that weight.", "The remaining notes are on the crystal's structure and ground state.", "r²SCAN puts the magnetic metals Cr, Fe and Co too low in energy beside many of their compounds, so one that has been made can seem unstable, most of all where that element is among its competing phases."], "values": {"filled_shells": {"Zr 4d": {"electrons_per_atom": 3.4, "centre_eV": -2.8, "lower_mark_eV": -5.9, "upper_mark_eV": -0.7}, "Co 3d": {"electrons_per_atom": 8.2, "centre_eV": -2.17, "lower_mark_eV": -3.6, "upper_mark_eV": -1.0}, "Al 3p": {"electrons_per_atom": 2.2, "centre_eV": -3.96, "lower_mark_eV": -7.9, "upper_mark_eV": -1.3}}, "states_at_the_fermi_level_per_eV_per_atom": 0.34, "mean_states_per_eV_per_atom_in_ranges_from_the_fermi_level": {"−1.5 to 0 eV": 0.39, "−0.3 to 0 eV": 0.26, "0 to 0.3 eV": 0.34, "0 to 1.5 eV": 0.48}, "shares_at_the_fermi_level_percent": {"Zr 4d": 40, "Al 3p": 27, "Co 3d": 23, "the rest": 9}, "states_at_the_fermi_level_per_eV_per_atom_of_its_element": {"Zr 4d": 0.77, "Co 3d": 0.6, "Al 3p": 0.13}}, "structure": {"cell": {"a": 5.848, "c": 10.807}, "sites": [["Zr", "4i", 0, 0.5, 0.1915], ["Co", "1a", 0, 0, 0], ["Co", "2e", 0, 0.5, 0.5], ["Al", "2g", 0, 0, 0.2132], ["Al", "2h", 0.5, 0.5, 0.1949], ["Al", "4j", 0.2754, 0.2754, 0], ["Al", "8r", 0.2528, 0.2528, 0.3811]], "relaxed_in": "r²SCAN", "starting_structure": "a calculated one from the Alexandria database"}, "ground_state": {"method": "r²SCAN", "program": "our DFT code", "energy_above_hull_meV_per_atom": 49, "magnetic_order": "none"}, "notes_on_the_results": {"notes": ["Within 1.5 eV of the Fermi level the density of states, per eV and atom and averaged over about 0.1 eV, is highest (0.70) at −1.30 eV. Within 1.5 eV of the Fermi level it is lowest (0.24) at −0.25 eV."]}, "run_times": {"this_property": ["Our DFT code, r²SCAN single point with density of states (23 atoms, 144 k-points, 726-point k-mesh for the density of states): 35 s on 16 vCPUs (AMD EPYC)."]}}